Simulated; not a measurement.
{"formula": "La2Au2Sn", "space_group": "Immm", "property": "electric field gradients and quadrupole couplings", "method": {"name": "r²SCAN", "program": "dft", "known_error": "These runs use's own PAW data, which differ from the ground state's."}, "notes": ["The gradients are for atoms at rest. Vzz is the tensor's principal value of largest size. A coupling is the size of eQVzz/h, for the isotope's tabulated quadrupole moment Q (Stone, IAEA, INDC(NDS)-0833, 2021).", "Spin–orbit coupling is left out, which can move the gradients at and beside Au and Sn. In our tests it moved some heavy elements' by next to nothing, and Bi's in Bi₂Se₃ by over half."], "caution": "Some of these results are doubtful; see the notes after them.", "structure": {"cell": {"a": 4.561, "b": 6.563, "c": 8.839}, "sites": [["La", "4i", 0, 0, 0.2942], ["Au", "4g", 0, 0.2858, 0], ["Sn", "2b", 0, 0.5, 0.5]], "relaxed_in": "r²SCAN", "starting_structure": "a calculated one from the Alexandria database"}, "values": {"sites": {"La": {"Vzz_1e21_V_per_m2": -5.65, "asymmetry": 0.38, "isotope": "139La", "quadrupole_coupling_size_MHz": 28.1, "highest_NQR_line_MHz": 5.94}, "Au": {"Vzz_1e21_V_per_m2": 22.2, "asymmetry": 0.18, "Vzz_axis": "along c", "isotope": "197Au", "quadrupole_coupling_size_MHz": 293, "highest_NQR_line_MHz": 147}, "Sn": {"Vzz_1e21_V_per_m2": -15.5, "asymmetry": 0.0}}}, "ground_state": {"method": "r²SCAN", "program": "dft", "energy_above_hull_meV_per_atom": 52, "magnetic_order": "none"}, "notes_on_the_results": {"notes": ["By Löwdin's projections in the DFT code, Au's d orbitals hold 9.59 electrons, and dxy + dx²−y² − (dxz + dyz)/2 − dz² is +0.01, with z along the axis of Vzz. These counts move charge from anions to cations, so they compare only between sites with like neighbours, and to about 0.03 electron. A positive imbalance makes Vzz more positive, but uneven p orbitals, which aren't counted, often outweigh it.", "The gradient at Au is less sure than the known error says. Those of linear gold(I) were 11 to 38% too small, and those of square-planar gold(III) up to 1.9 mm/s off, most of all where the measured one is near zero.", "At La and Sn, a coarser mesh of k-points may change the gradient by up to a quarter, or by 0.04 × 10²¹ V/m² where it is small.", "The remaining notes are on the crystal's structure and ground state.", "Another structure of this formula, one built by analogy in space group P4/mbm, lies 44 meV per atom below the crystal."]}, "run_times": {"this_property": ["r²SCAN single point with electric field gradients (5 atoms, 3,200 k-points): 2.1 min on 4 vCPUs (Intel Xeon).", "r²SCAN single point with electric field gradients on a coarser k-mesh as a check (5 atoms, 1,536 k-points): 37 s on 4 vCPUs (Intel Xeon).", "r²SCAN single point (5 atoms, 720 k-points): 41 s on 4 vCPUs (Intel Xeon).", "Together these used 14 vCPU-minutes."]}}